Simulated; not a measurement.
{"formula": "Cs4CeAc3S8", "space_group": "R-3m", "property": "Bader charges", "method": {"name": "r²SCAN+rVV10, with Bader's analysis of the density", "program": "our DFT code", "known_error": "In our tests on over 100 crystals, our DFT code's and VASP's mean charges of an element differed by 0.01 e in the median, and by about 0.3 e at most, in perchlorates, where our DFT code's match a calculation with all the electrons."}, "notes": ["A Bader charge is not an oxidation state: in a salt it's usually smaller, and in an alloy it also counts how the atoms share the space.", "Our own script averages the atoms' charges, and gives any maximum of the density on a bond between two like atoms of a non-metal or metalloid to those atoms.", "The values leave out spin–orbit coupling.", "The remaining notes are on the crystal's structure and ground state.", "r²SCAN leaves the 4f electron of trivalent Ce at the Fermi level, which can make an insulator a metal. A partly filled 4f shell has several states in r²SCAN, and a calculation can end in one that is up to 0.1 eV per atom above the lowest.", "r²SCAN+rVV10 can choose the wrong magnetic order, or give one to a crystal that really has none."], "caution": "The crystal's structure or ground state is in some doubt; see the notes after the results.", "values": {"mean_charges_e": {"Cs": 0.79, "Ce": 1.91, "Ac": 2.06, "S": -1.41}, "mean_basin_volumes_Å3": {"Cs": 38.7, "Ce": 21.4, "Ac": 25.3, "S": 36.1}}, "structure": {"cell": {"a": 8.811, "c": 24.151}, "sites": [["Cs", "3a", 0, 0, 0], ["Cs", "9e", 0.5, 0, 0], ["Ce", "3b", 0, 0, 0.5], ["Ac", "9d", 0.5, 0, 0.5], ["S", "6c", 0, 0, 0.2321], ["S", "18h", 0.1621, 0.8379, 0.5639]], "relaxed_in": "r²SCAN+rVV10", "starting_structure": "a calculated one from the Alexandria database"}, "ground_state": {"method": "r²SCAN+rVV10", "program": "our DFT code", "energy_above_hull_meV_per_atom": 6, "magnetic_order": "ferromagnetic", "kind_of_order_is_decided_in_this_method": false}, "notes_on_the_results": {"notes": ["The remaining notes are on the crystal's structure and ground state.", "The magnetic order is undecided, since the lowest states are too close to rank with confidence. The spins lie 8.8 Å or more apart and hardly couple, so they would be paramagnetic at all but the lowest temperatures.", "Beside the open 4f shell of trivalent Ce, the gap in r²SCAN+rVV10 usually opens at the 4f levels, and one of this size was typically a third of HSE06's in our tests."]}, "run_times": {"this_property": ["Our DFT code, r²SCAN+rVV10 single point with Bader charges (16 atoms, 128 k-points, spin-polarised): 25 s on 16 vCPUs (AMD EPYC)."]}}